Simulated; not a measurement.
{"formula": "YFeNi", "space_group": "Imma", "property": "magnetic ground state among collinear orders", "method": {"name": "r²SCAN", "program": "dft", "known_error": "On metals of V to Ni other than oxides and halides in our tests, it told rightly whether a magnet has a net moment or is an antiferromagnet in 82 of 96, made strong magnets' net moments 14% too large on average, and gave moments to 13 of 22 that have no magnetic order. Its competing phases and elements may have used any of our builds. Put on one zero, their energies agreed within 0.13 meV per atom in nine of ten, but about one magnetic run in fifty ended in another state."}, "notes": ["The moments are spins alone, and a site's is that within a sphere whose radius is about 0.4 of its atom's shortest bond.", "Moments that are too large can reverse the polarisation's sign, as they do in iron.", "r²SCAN puts the magnetic metals Cr, Fe and Co too low in energy beside many of their compounds, so one that has been made can seem unstable, most of all where that element is among its competing phases.", "In our tests r²SCAN made most magnetic metals' net moments too large, a few by over half. A weak moment can be several times too large, and even a large one may not be real."], "caution": "Some of these results are doubtful; see the notes after them.", "values": {"magnetic_order": "ferromagnetic", "kind_of_order_is_decided_in_this_method": true, "net_moment_μB_per_formula_unit": 2.34, "magnetisation_T": 0.56, "site_moments_μB": {"Y": -0.29, "Fe": 2.68, "Ni": 0.48}, "spin_polarisation_at_fermi_level_percent": -31, "list_of_orders": [{"order": "parallel spins", "energy_meV_per_magnetic_atom": 0}, {"order": "spins opposed in none of the Fe–Fe pairs at 2.49 Å, 1/4 at 4.52 Å and half at 5.30 Å", "energy_meV_per_magnetic_atom": 21}, {"order": "spins opposed in none of the Fe–Fe pairs at 2.49 Å, half at 4.52 Å and all at 5.30 Å", "energy_meV_per_magnetic_atom": 22}, {"order": "spins opposed in none of the Fe–Fe pairs at 2.49 Å, all at 4.52 Å and none at 5.30 Å", "energy_meV_per_magnetic_atom": 107}, {"order": "spins opposed in all of the Fe–Fe pairs at 2.49 Å, half at 4.52 Å and all at 5.30 Å", "energy_meV_per_magnetic_atom": 274}]}, "structure": {"cell": {"a": 4.973, "b": 5.295, "c": 7.33}, "sites": [["Y", "4e", 0, 0.25, 0.6219], ["Fe", "4c", 0.25, 0.25, 0.25], ["Ni", "4a", 0, 0, 0]], "relaxed_in": "r²SCAN", "starting_structure": "a calculated one from the Alexandria database"}, "ground_state": {"method": "r²SCAN", "program": "dft", "energy_above_hull_meV_per_atom": 99}, "notes_on_the_results": {"notes": ["By their coarse meshes of k-points, the list's energies can be several meV off.", "The polarisation is averaged over about 0.1 eV, and is negative since it favours the minority spin.", "The opposed moments on Y are too small to count in the order's name, and over 0.5 μB they would make it ferrimagnetic.", "This is the lowest state found from 12 collinear starts. The list's distances and energies, per Fe, are from rougher runs with fewer k-points, on the structure relaxed from parallel spins. With the two compared states relaxed and with the full k-points, the best other state of short period (spins opposed in none of the pairs at 2.49 Å, half at 4.52 Å and all at 5.30 Å) lies 21 meV per Fe higher. An order that turns over less often, as with two layers up and two down, or unevenly, as with one spin in four, lies closer to parallel spins, at +20 meV per Fe with the full k-points, but isn't counted as the best other state. The list leaves out further states, from +134 up."]}}